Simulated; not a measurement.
{"formula": "ZrPd2Pt5", "space_group": "I4/mmm", "property": "electron–phonon coupling and superconductivity", "method": {"name": "Harmonic phonons and their coupling to the electrons by linear response in PBEsol, with spin–orbit coupling, and then the isotropic Eliashberg equations, with an assumed μ* of 0.13, the conventional value (arXiv:cond-mat/9604124), which we take at the phonons' root mean square energy", "program": "dft", "known_error": "In our tests on 11 heavy superconductors it gave 0.4 to 3.4 times the measured transition temperatures, and typically 0.8 times."}, "notes": ["The mesh of phonons stands for a supercell 12 Å wide. The electrons' smearing of 0.4 eV, with which the phonons were calculated, can hide a weak charge-density wave. For the sums over the Fermi surface, the phonons and their coupling were interpolated onto a much denser mesh.", "A transition temperature of zero means that none was found down to 0.1 K.", "It's in PBEsol since we don't run r²SCAN's linear response with spin–orbit coupling."], "caution": "Some of these results are doubtful; see the notes after them.", "values": {"electron_phonon_coupling_lambda": 0.3, "lambda_by_the_element_that_moves": {"Zr": 0.02, "Pd": 0.06, "Pt": 0.22}, "three_lowest_branches_share_of_lambda_percent": 25, "most_strongly_coupled_share_of_the_zone_that_gives_half_of_lambda_percent": 43, "superconducting_temperature_K": 0.0, "superconducting_temperature_at_other_mu_star_K": {"0.10": 0, "0.16": 0}, "superconducting_temperature_anisotropic_K": 0.0, "sommerfeld_coefficient_with_phonon_enhancement_mJ_per_K2_per_mol_of_formula_units": 26, "states_of_both_spins_at_fermi_level_per_eV_per_atom": 1.06, "plasma_energy_eV": 3.1, "root_mean_square_fermi_speed_1e6_m_per_s": 0.23, "coupling_weighted_logarithmic_mean_phonon_energy_meV": 13, "coupling_weighted_root_mean_square_phonon_energy_meV": 15, "lambda_times_mean_square_phonon_energy_meV2": 67, "phonon_energy_below_which_half_of_lambda_lies_meV": 14, "highest_phonon_energy_meV": 27}, "structure": {"cell": {"a": 3.989, "c": 15.823}, "sites": [["Zr", "2a", 0, 0, 0], ["Pd", "4e", 0, 0, 0.2535], ["Pt", "2b", 0, 0, 0.5], ["Pt", "8g", 0, 0.5, 0.1245]], "relaxed_in": "r²SCAN", "starting_structure": "a guess, made by putting other elements into another crystal's structure, and relaxing or resizing it with learned potentials"}, "ground_state": {"method": "r²SCAN", "program": "dft", "energy_above_hull_meV_per_atom": 0, "magnetic_order": "none"}, "notes_on_the_results": {"notes": ["The values aren't for the structure given, but for the one to which it relaxes again in PBEsol without spin–orbit coupling, where its volume is 2.1% smaller.", "With an eighth of the points on the mesh for the Fermi surface, λ comes out within 1%. The density of states on the mesh for the Fermi surface is 6% below the converged one, so λ is probably about as much too low. The figure that is given for the states at the Fermi level is the converged one, and not the mesh's. There were 2 runs, in which the phonons' mesh, the k-points and the Fermi surface's mesh stood for supercells of the following widths. At 12, 35 and 92 Å, the Fermi surface wasn't well resolved, and λ was 0.30. The run at 12, 35 and 138 Å gave this result. The phonons' own mesh wasn't refined. The phonons were calculated directly at none of the wavevectors that would double the primitive cell, so an instability there could be missed."]}, "run_times": {"this_property": ["PBEsol single point, 2 runs (8 atoms): 6 s (64 k-points) and 20 s (800 k-points) on 4 vCPUs (Intel Xeon).", "PBEsol relaxation (8 atoms, 400 k-points, 6 steps): 24 s on 4 vCPUs (Intel Xeon).", "PBEsol+SOC DFPT electron–phonon coupling with its ground state, Boltzmann resistivity and Eliashberg equations, 2 runs (8 atoms, 243 k-points, 9-point q-mesh): 2.0 h (15,552-point fine k- and q-mesh) and 2.0 h (4,608-point fine k- and q-mesh) on 60 vCPUs (Intel Xeon).", "Together these used 243 vCPU-hours."]}}